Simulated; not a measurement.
{"formula": "CdPt3O6", "space_group": "Cmmm", "property": "band gap under pressure", "method": {"name": "r²SCAN, from cells of slightly less and more volume with the shape and atoms relaxed, at 0 K", "program": "dft", "known_error": "In our tests of r²SCAN on nine mostly stiff crystals without moments, the gap's dE/d ln V was on average 1.0 eV from the measured one and its dE/dP 7 meV per GPa, though a soft crystal's error per GPa can be many times that."}, "notes": ["The slopes leave out spin–orbit coupling, which can change them.", "The remaining notes are on the crystal's structure and ground state.", "The gap of an oxide of Zn, Cd, In or tetravalent Sn in r²SCAN is often half the real one."], "structure": {"cell": {"a": 7.224, "b": 10.195, "c": 3.188}, "sites": [["Cd", "2a", 0, 0, 0], ["Pt", "2b", 0.5, 0, 0], ["Pt", "4f", 0.25, 0.25, 0.5], ["O", "4j", 0, 0.1624, 0.5], ["O", "8p", 0.2061, 0.3705, 0]], "relaxed_in": "r²SCAN", "starting_structure": "a calculated one from the Materials Project"}, "values": {"gap_slope_with_pressure_meV_per_GPa": 12.8, "gap_slope_with_log_volume_eV": -2.79, "least_direct_gap_slope_with_log_volume_eV": -2.75, "hydrostatic_bulk_modulus_GPa": 218}, "ground_state": {"method": "r²SCAN", "program": "dft", "energy_above_hull_meV_per_atom": 0, "band_gap_eV": 0.43, "band_gap_with_spin_orbit_eV": 0.37, "magnetic_order": "none"}, "notes_on_the_results": {"notes": ["With 2% less and more volume (steps of 0.02 in ln V), and the shape and atoms relaxed, the pressure changes by +4.57 and −4.17 GPa, which is a bulk modulus of 218 GPa. Each 1% of volume changes a by 0.29%, b by 0.28% and c by 0.43%.", "The r²SCAN gap changes by +57 meV when squeezed and by −55 meV when stretched, so dE/d ln V is −2.79 eV and dE/dP is 12.8 meV per GPa.", "The least direct gap changes by +56 meV when squeezed and by −54 meV when stretched, so its dE/d ln V is −2.75 eV and its dE/dP is 12.6 meV per GPa."]}, "run_times": {"this_property": ["r²SCAN relaxation in a fixed cell, 6 runs (10 atoms, 300 k-points): from 5 s (1 step) to 13 s (2 steps) on 16 vCPUs (AMD EPYC), summing to 53 s.", "r²SCAN single point with band energies, 3 runs (10 atoms, 180 k-points): from 12 s (bands at 47 k-points) to 24 s (bands at 60 k-points) on 4 vCPUs (AMD EPYC), summing to 58 s.", "Together these used 18 vCPU-minutes."]}}